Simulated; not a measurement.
{"formula": "K7SrGd2B15O30", "space_group": "R32", "property": "magnetocrystalline anisotropy and orbital moments", "method": {"name": "r²SCAN with spin–orbit coupling, in the projected form, by second variation, and then self-consistently, without the spins' canting", "program": "dft", "known_error": "On insulators of Gd and Eu in our tests, the results that passed our checks missed the measured anisotropy by up to 0.4 meV for each such atom. r²SCAN has no unique form for spins that can tilt. On 60 random magnets with small cells, in the DFT code but with older PAW data and coarser k-meshes, the spin–orbit part in its multicollinear form, which we trust less, differed from the projected form's by a median of 21%, and had the other sign for 6."}, "notes": ["These values belong to the calculated collinear order, which may well not be the real one, and another order would have others.", "A half-filled f shell has next to no orbital moment, so its own anisotropy is small. In our tests on gadolinium and on compounds of it and of europium, the results that passed our checks missed the measured anisotropy by up to 0.4 meV for each such atom in insulators, in r²SCAN, and by up to 1.8 in metals, in PBEsol.", "The anisotropy is for 0 K, and includes the dipolar energy. We haven't tested the orbital moments against measurements.", "The remaining notes are on the crystal's structure and ground state.", "The gap in r²SCAN is typically 20 to 30% too narrow, by our tests.", "r²SCAN can choose the wrong magnetic order, or give one to a crystal that really has none."], "caution": "Some of these results are doubtful; see the notes after them.", "structure": {"cell": {"a": 13.175, "c": 15.469}, "sites": [["K", "3a", 0, 0, 0], ["K", "9d", 0.4867, 0, 0], ["K", "9e", 0.4651, 0, 0.5], ["Sr", "3b", 0, 0, 0.5], ["Gd", "6c", 0, 0, 0.2719], ["B", "9d", 0.746, 0, 0], ["B", "18f", 0.0799, 0.5478, 0.2829], ["B", "18f", 0.1, 0.8715, 0.1307], ["O", "18f", 0.004, 0.8136, 0.0773], ["O", "18f", 0.0055, 0.4739, 0.2182], ["O", "18f", 0.038, 0.5999, 0.339], ["O", "18f", 0.043, 0.1446, 0.622], ["O", "18f", 0.0599, 0.1653, 0.196]], "relaxed_in": "r²SCAN", "starting_structure": "a measured one from the Crystallography Open Database"}, "values": {"anisotropy_constant_MJ_per_m3": -0.02, "anisotropy_energy_meV_per_magnetic_atom": -0.048, "easy_plane_at_right_angles_to": "c", "direction_is_clear_of_the_known_error": false, "spin_magnetisation_T": 0.21, "orbital_moments_μB": {"spins along c": {"Gd": 0.015}, "spins along a": {"Gd": 0.016}}}, "ground_state": {"method": "r²SCAN", "program": "dft", "energy_above_hull_meV_per_atom": 5, "magnetic_order": "ferromagnetic", "kind_of_order_is_decided_in_this_method": false}, "notes_on_the_results": {"notes": ["Spin–orbit coupling is added to the collinear state by second variation, and then self-consistently. In r²SCAN the spin moments within atomic spheres are Gd 6.84 μB. Without spin–orbit coupling, and on a rough k-mesh, the gap is about 4.8 eV. With the coupling, the narrowest in the self-consistent runs is 4.82 eV.", "The spins come out lying in the plane at right angles to c. Along c they cost 0.048 meV per magnetic atom more, so K = −0.0197 MJ/m³, to within about 0.0001 from the k-points and their smearing. K is less than semilocal functionals can miss by for half-filled f shells, so which direction is easier isn't settled.", "In meV per magnetic atom, the energy along a less that along c is made of −0.053 from spin–orbit coupling in second variation, +0.003 from making it self-consistent and +0.003 from the dipolar fields between the atoms (without a sample's shape). Half the change in each element's spin–orbit energy is K +0.000, Sr +0.001, Gd −0.039, B +0.000, O −0.002. That splits what two elements cause together equally between them, and would add up to the first part if second order were exact.", "Orbital moments are means over a site's atoms, projected on orthogonalised (Löwdin) atomic orbitals, in second variation, and positive where parallel to the atom's spin.", "The anisotropy field 2|K|/M would be 0.235 T, but no field, magnetic hardness or energy product is given as a value, since K's sign isn't settled.", "The dipolar part is summed over the spin density of the run without spin–orbit coupling. It leaves out each atom's field on itself, taking an atom to be all the points that lie nearest to it. With touching spheres as the atoms, it would be +0.002 meV per magnetic atom, in place of +0.003.", "In its projected form, r²SCAN sees the spin density only along the direction that is being tested, so a tilt of the spins away from that direction has no exchange field. Symmetry lets the spins cant when they lie along some of these directions. The projected form leaves out the energy of that canting, which can exceed the whole anisotropy, and reverse its sign. Second variation in the multicollinear form, which includes canting but can also give an ion a false anisotropy, above all one of spin ½, would make the whole energy along a less that along c −0.034 meV per magnetic atom, in place of −0.048.", "The finest k-mesh has 216 points, with a smearing of 0.05 eV. The directions are compared by their free energies at that smearing. The PAW data and the cutoff, of 594 eV, are the defaults of the DFT code.", "The remaining notes are on the crystal's structure and ground state.", "The magnetic order is undecided, since the lowest states are too close to rank with confidence. The spins lie 7.1 Å or more apart and hardly couple, so they would be paramagnetic at all but the lowest temperatures."]}, "run_times": {"this_property": ["r²SCAN single point (55 atoms, 3×3×3 k-mesh, spin-polarised): 36 s on 60 vCPUs (Intel Xeon).", "NumPy and SciPy, dipolar sum over the spin density: 31 s on 60 vCPUs (Intel Xeon).", "r²SCAN single point with force-theorem magnetic anisotropy, continued from the converged state (55 atoms, 3×3×3 k-mesh, 6×6×6 k-mesh for the non-self-consistent bands, spin-polarised): 4.0 min on 60 vCPUs (Intel Xeon).", "r²SCAN+SOC single point, 2 runs (55 atoms, 6×6×6 k-mesh, non-collinear): 5.1 to 10 min each on 60 vCPUs (Intel Xeon).", "r²SCAN single point with force-theorem magnetic anisotropy (55 atoms, 3×3×3 k-mesh, 6×6×6 k-mesh for the non-self-consistent bands, spin-polarised): 3.0 min on 60 vCPUs (Intel Xeon).", "Together these used 24 vCPU-hours."]}}